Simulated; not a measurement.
{"formula": "Ba2SrF6", "space_group": "Immm", "property": "band gap", "method": {"name": "HSE06, without phonons or spin–orbit coupling, but for the values that name the coupling", "program": "dft"}, "notes": ["HSE06's band edges were sought on its k-mesh, at points where the ground state's bands lie at or near their edges, and where its own levels pointed to a narrower gap. So a place that symmetry doesn't fix is usually taken from those bands, and is only rough.", "Coordinates of k are in the reciprocal axes of the conventional cell."], "values": {"band_gap_eV": 8.74, "gap_type": "indirect", "valence_top_at": "near k = (0.54, 0, 0)", "conduction_bottom_at": "Γ", "least_direct_gap_eV": 8.77, "least_direct_gap_at": "Γ", "band_gap_with_spin_orbit_eV": 8.73}, "structure": {"cell": {"a": 4.285, "b": 6.078, "c": 12.823}, "sites": [["Ba", "4i", 0, 0, 0.3352], ["Sr", "2a", 0, 0, 0], ["F", "4h", 0, 0.2662, 0.5], ["F", "8l", 0, 0.2416, 0.1601]], "relaxed_in": "r²SCAN", "starting_structure": "a calculated one from the Alexandria database"}, "ground_state": {"method": "r²SCAN", "program": "dft", "energy_above_hull_meV_per_atom": 12, "band_gap_eV": 7.37, "magnetic_order": "none"}, "notes_on_the_results": {"notes": ["The gap with spin–orbit coupling is HSE06's, less the 0.01 eV that the coupling takes from the gap in r²SCAN on this structure."], "on_the_method": {"known_error": "In our tests on 19 halides to which it gave over 6 eV, HSE06 was 2 eV narrower than the measured gap on average."}}, "run_times": {"this_property": ["HSE06 single point with band energies (9 atoms, 36 k-points, bands at 7 k-points): 10 s on 16 vCPUs (AMD EPYC).", "r²SCAN+SOC single point with band energies (9 atoms, 72 k-points, with a search for the band edges over many further k-points): 11 s on 16 vCPUs (AMD EPYC).", "Together these used 5.6 vCPU-minutes.", "Of these, the runs added for a study of the band edges with spin–orbit coupling (methods run: r²SCAN+SOC) used 2.9 vCPU-minutes.", "A calculation may also rest on runs that weren't added for it."]}}